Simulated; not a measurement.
{"formula": "Ca6GaN5", "space_group": "P6_3/mcm", "property": "surface energy and band edges", "of": {"face": "(1 0 -1 1)", "terminations": ["Ca, with N at 0.23 Å, CaN at 0.86 Å, Ca (out of CaN) at 1.22 Å and Ca at 1.67 Å beneath it as cut", "N (out of CaN), with Ca at 0.84 Å, GaN at 1.47 Å, Ca at 1.66 Å, N at 1.89 Å, Ca at 2.10 Å and CaN at 2.52 Å beneath it as cut"]}, "method": {"name": "r²SCAN on a slab", "program": "dft"}, "notes": ["The cut isn't flat, but goes round some atoms.", "The cut breaks 19.1 Ca–N (2.41 to 2.77 Å) bonds per nm², for the two new faces together.", "The slab's two sides differ, so its energy and stress are their means, and any pair of numbers is in the order of the terminations.", "The slab is bare and stoichiometric. A learned potential (PET-OMat) chose its cut."], "caution": "Some of these results are doubtful; see the notes after them.", "values": {"mean_surface_energy_J_per_m2": null, "ionisation_energy_eV": null, "electron_affinity_eV": null}, "structure": {"cell": {"a": 6.287, "c": 12.131}, "sites": [["Ca", "12k", 0.4099, 0, 0.1228], ["Ga", "2a", 0, 0, 0.25], ["N", "4d", "1/3", "2/3", 0], ["N", "6g", 0.7036, 0, 0.25]], "relaxed_in": "r²SCAN", "starting_structure": "a calculated one from the Materials Project", "slab": {"atoms": 120, "thickness_A": 24.8, "surface_cell": {"a": 6.29, "b": 13.66, "gamma": 76.7}}}, "ground_state": {"method": "r²SCAN", "program": "dft", "energy_above_hull_meV_per_atom": 0, "magnetic_order": "none"}, "notes_on_the_results": {"notes": ["As cut, the slab has an electric field inside, from a polar cut or from charge that passes between its sides, and it wasn't relaxed. Another termination of this face needn't have one. Such a field tilts a slab's levels, and makes its energy depend on its thickness. So its figures are unreliable, and none is given as a value.", "The remaining notes are on the crystal's structure and ground state.", "At its size, the gap in r²SCAN is typically 20 to 40% too narrow, by our tests, and can be under half the real one."], "on_the_method": {"known_error": "None applies, since it gives no value."}}, "run_times": {"this_property": ["The learned potential PET-OMat, first guess at the structure, which DFT may not use (24 atoms): 8 s on 4 vCPUs (Intel Xeon).", "The learned potential PET-OMat, screening and relaxations of candidate slabs, 4 runs: from 74 s (at most 128 atoms, 1 face) to 9.7 min (at most 128 atoms, 12 faces) on 16 vCPUs (AMD EPYC), summing to 17 min.", "r²SCAN relaxation in a fixed cell, 8 runs (cell with vacuum): from 34 s (72 atoms, 3 k-points, 6 steps) to 4.5 min (96 atoms, 24 k-points, 5 steps) on 16 vCPUs (AMD EPYC), summing to 16 min.", "r²SCAN single point, 17 runs: from 21 s (72 atoms, 2 k-points, cell with vacuum) to 14 min (120 atoms, 36 k-points, cell with vacuum) on 16 vCPUs (AMD EPYC), summing to 62 min.", "r²SCAN single point, 3 runs: from 33 s (24 atoms, 40 k-points) to 46 s (48 atoms, 16 k-points) on 4 vCPUs (AMD EPYC), summing to 2.0 min.", "r²SCAN single point with band energies, 3 runs (cell with vacuum): from 3.5 min (120 atoms, 8 k-points, bands at 14 k-points) to 8.9 min (96 atoms, 45 k-points, bands at 14 k-points) on 16 vCPUs (AMD EPYC), summing to 19 min.", "r²SCAN single point with band energies, 2 runs (24 atoms, bands at 1 k-point): 16 s (32 k-points) and 20 s (75 k-points) on 4 vCPUs (AMD EPYC).", "HSE06 single point with band energies (24 atoms, 75 k-points, bands at 1 k-point): 64 s on 16 vCPUs (AMD EPYC).", "HSE06 single point, 2 runs (cell with vacuum): 48 min (48 atoms, 8 k-points) and 59 min (72 atoms, 2 k-points) on 16 vCPUs (AMD EPYC).", "HSE06 single point (72 atoms, 8 k-points, cell with vacuum): 2.2 h on 32 vCPUs (AMD EPYC).", "Together these used 129 vCPU-hours.", "These runs were for 5 cuts of its faces together."]}}